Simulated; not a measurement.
{"formula": "La6AuAs5", "space_group": "C2/m", "property": "orbital make-up of the electronic states", "method": {"name": "r²SCAN+rVV10, with Löwdin's projections of the states", "program": "our DFT code", "known_error": "In our tests on 61 crystals, our DFT code and VASP agreed within 0.05 eV on a centre and 1 point on a share nine times in ten, but another choice of orbitals often changes a share by 10 to 60% of itself, and typically moves a centre by 0.1 eV, or by 0.3 for an early metal's d and 0.7 for a metal's p."}, "notes": ["Our DFT code projects the states on free atoms' orbitals, made orthogonal by Löwdin's method, and our own script averages over energy, so counts and shares are approximate.", "A shell's centre is the mean energy of the middle 80% of its filled states, over all its element's atoms, and its marks are the means around their 10% and 90% points. Its count includes its share of the bonds, so a formally empty shell has one too.", "Energies are from the Fermi level, and states are counted down to −12 eV, or −17 for La 5d, As 4s and As 4p. A shell may have gaps between its marks, so its centre is a mean and needn't be a level. Weight in a distant band can pull a mark far out, and the centre too.", "Densities of states are of both spins, and are converged to about 5%, except beside narrow peaks and in dips. Those at the Fermi level are averaged over about 0.1 eV, so beside a steep edge they take in its tail.", "The rest of the states lies in shells that aren't named, such as most elements' outer s, or in no orbital, as between the atoms. Most metals' empty p shells aren't projected on, so their neighbours' counts and shares take in part of that weight.", "The d shell of La is wide enough to take in part of the neighbours' states, so its weight in the filled states and at the Fermi level can be too high.", "The f shell of La is empty in the free atom, so its count is mixed in from other states, and its weight in the filled states and at the Fermi level depends much on the projection.", "These states are calculated without spin–orbit coupling, which would split Au 5d."], "values": {"filled_shells": {"La 5d": {"electrons_per_atom": 2.0, "centre_eV": null, "lower_mark_eV": null, "upper_mark_eV": -0.5}, "La 4f": {"electrons_per_atom": 0.1, "centre_eV": -2.07, "lower_mark_eV": -5.4, "upper_mark_eV": -1.1}, "Au 5d": {"electrons_per_atom": 9.6, "centre_eV": -5.05, "lower_mark_eV": -5.1, "upper_mark_eV": -5.0}, "As 4s": {"electrons_per_atom": 1.5, "centre_eV": -10.2, "lower_mark_eV": -10.5, "upper_mark_eV": -9.9}, "As 4p": {"electrons_per_atom": 3.8, "centre_eV": -2.22, "lower_mark_eV": -3.2, "upper_mark_eV": -1.6}}, "states_at_the_fermi_level_per_eV_per_atom": 0.48, "mean_states_per_eV_per_atom_in_ranges_from_the_fermi_level": {"−1.5 to 0 eV": 0.19, "−0.3 to 0 eV": 0.46, "0 to 0.3 eV": 0.69, "0 to 1.5 eV": 0.62}, "shares_at_the_fermi_level_percent": {"La 5d": 79, "La 4f": 5, "As 4p": 5, "Au 5d": 1, "As 4s": 1, "the rest": 10}, "states_at_the_fermi_level_per_eV_per_atom_of_its_element": {"La 5d": 0.75, "La 4f": 0.051, "Au 5d": 0.032, "As 4s": 0.006, "As 4p": 0.055}}, "structure": {"cell": {"a": 7.559, "b": 13.072, "c": 7.567, "beta": 109.36}, "sites": [["La", "4i", 0.2596, 0, 0.7421], ["La", "8j", 0.2412, 0.3269, 0.7448], ["Au", "2a", 0, 0, 0], ["As", "2d", 0, 0.5, 0.5], ["As", "4g", 0, 0.3332, 0], ["As", "4h", 0, 0.1654, 0.5]], "relaxed_in": "r²SCAN+rVV10", "starting_structure": "a calculated one from the Alexandria database"}, "ground_state": {"method": "r²SCAN+rVV10", "program": "our DFT code", "energy_above_hull_meV_per_atom": 43, "magnetic_order": "none"}, "notes_on_the_results": {"notes": ["Part of La 5d lies far down, among the s bands, which pull its lower mark down to −7.9 eV, and can pull its centre too, which comes out at −2.52 eV, so neither is given as a value.", "Within 1.5 eV of the Fermi level the density of states, per eV and atom and averaged over about 0.1 eV, is highest (1.09) at the lower end of that range. Unaveraged, it is under 0.002, as in a gap or a very light band, from about −1.18 to −0.43 eV."]}, "run_times": {"this_property": ["Our DFT code, r²SCAN+rVV10 single point with density of states (12 atoms, 180 k-points, 1,089-point k-mesh for the density of states): 87 s on 16 vCPUs (AMD EPYC)."]}}